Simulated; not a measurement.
{"formula": "ScCoGa5", "space_group": "P4/mmm", "property": "relaxed structure and formation energy", "method": {"name": "r²SCAN", "program": "dft", "known_error": "On alloys and other crystals with few anions or none in our tests, it missed measured formation enthalpies by 0.05 eV per atom and volumes by 1.5% on average. Its competing phases and elements may have used one too. Put on one zero, their energies agreed within 0.13 meV per atom in nine of ten, but about one magnetic run in fifty ended in another state."}, "notes": ["A learned potential took the relaxation's first steps, and DFT finished it. No distortion of lower symmetry was looked for, except any that an order of spins or orbitals brings, so the crystal may be unstable against one.", "The hull is built from a list of measured and predicted phases of these elements, in the same method. Most of those were relaxed by a learned potential and then loosely by DFT, which in a few left the potential's cell as it was.", "In our tests the cohesive energies of 22 transition metals missed by 0.4 eV per atom on average, and a compound carries its elements' errors in proportion.", "The states at the Fermi level are averaged over about 0.1 eV.", "A label such as Ga1 counts that element's sites, in the structure's order.", "The formation energy is relative to hcp Sc (ferromagnetic in r²SCAN, unlike the real metal; the moments lower that metal by about 40 meV per Sc atom), ferromagnetic fcc Co (lower in r²SCAN than its usual form) and α-Ga.", "Our list of phases has no other structure of this formula, so none was compared.", "The relaxed crystal is itself among the listed phases, one from the Materials Project.", "r²SCAN puts the magnetic metals Cr, Fe and Co too low in energy beside many of their compounds, so one that has been made can seem unstable, most of all where that element is among its competing phases. In our tests, the formation energies of CoSb, Co₂P, Zr₂Co, HfCo₂, FeGe, FeSi and Cr₃Si lay about 0.1 to 0.2 eV per atom above measured ones, but those of Pt's alloys with Cr or Fe (CrPt₃, FePt, FePt₃ and Fe₃Pt) lay about as far below."], "structure": {"cell": {"a": 4.101, "c": 6.562}, "sites": [["Sc", "1a", 0, 0, 0], ["Co", "1b", 0, 0, 0.5], ["Ga", "1c", 0.5, 0.5, 0], ["Ga", "4i", 0, 0.5, 0.3042]], "relaxed_in": "r²SCAN", "before_relaxation": {"source": "a calculated one from the Materials Project", "space_group": "P4/mmm", "cell": {"a": 4.099, "c": 6.559}, "sites": [["Sc", "1a", 0, 0, 0], ["Co", "1b", 0, 0, 0.5], ["Ga", "1c", 0.5, 0.5, 0], ["Ga", "4i", 0, 0.5, 0.3037]]}}, "values": {"formation_energy_eV_per_atom": -0.436, "energy_above_hull_meV_per_atom": 0, "cohesive_energy_eV_per_atom": 3.71, "band_gap_eV": 0.0, "states_at_fermi_level_per_eV_per_atom": 0.29, "unenhanced_sommerfeld_coefficient_mJ_per_K2_per_mol_of_atoms": 0.68, "density_g_per_cm3": 6.81, "volume_Å3_per_atom": 15.76, "magnetic_order": "none", "dimensions_of_bonding": 3, "is_polar": false, "nearest_neighbours_Å": {"Co–Ga": 2.42, "Ga–Ga": 2.57, "Sc–Ga": 2.86}, "neighbours": {"Sc": "12 Ga (8 at 2.86 and 4 at 2.90 Å)", "Co": "8 Ga at 2.42 Å [cube]", "Ga1": "8 Ga at 2.86 Å and 4 Sc at 2.90 Å [cuboctahedron]", "Ga2": "2 Co at 2.42 Å, 7 Ga (1 at 2.57, 2 at 2.86 and 4 at 2.90 Å) and 2 Sc at 2.86 Å"}, "shortest_distances_of_other_pairs_Å": {"Sc–Co": 3.28}, "lowest_mixture_of_other_formulas": [{"formula": "Sc4Co3Ga16", "space_group": "P4/mmm", "share_of_atoms": 0.548, "formation_energy_eV_per_atom": -0.467, "structure_is_by_analogy": true}, {"formula": "Sc2CoGa8", "space_group": "P4/mmm", "share_of_atoms": 0.262, "formation_energy_eV_per_atom": -0.467, "structure_is_from": "the Materials Project"}, {"formula": "CoGa3", "space_group": "P4_2/mnm", "share_of_atoms": 0.191, "formation_energy_eV_per_atom": -0.187, "structure_is_from": "the Materials Project"}], "energy_above_that_mixture_meV_per_atom": -22}, "notes_on_the_results": {"notes": ["No lower state came from starting with parallel or opposed spins."]}, "run_times": {"relaxation_and_ground_state": ["r²SCAN single point, 10 runs: from 5 s (7 atoms, 288 k-points, light settings) to 31 s (14 atoms, 147 k-points, spin-polarised, light settings) on 4 vCPUs, summing to 2.0 min.", "r²SCAN relaxation, 2 runs (7 atoms): 34 s (810 k-points, 4 steps) and 36 s (384 k-points, 5 steps) on 4 vCPUs.", "r²SCAN single point with band energies (7 atoms, 384 k-points, bands at 193 k-points): 14 s on 4 vCPUs (Intel Xeon Platinum 8488C).", "Together these used 13 vCPU-minutes."]}}